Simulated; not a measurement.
{"series": "On bare rutile TiO₂(110), one Ti atom takes one OCH₃ after another", "what_changes": "their number", "about": "These values are gathered from the members' own records, and the series may have further members that aren't given here. A pair of members is compared in the methods that have both. The methods disagree on it if two put it in opposite orders, each by more than any stated margin, and it's otherwise too close to tell if one is within that margin. Signs are counted likewise. A percentage is null where the mean size is within the margin. Agreement between methods doesn't show that they're right.", "quantities": [{"quantity": "the energy to take up the last ligand from its acid, in eV", "methods_and_checks": ["A model of a step in thermal atomic layer etching. Materials and reagents are varied systematically, so this pair needn't be a known or workable etch. Each value is the energy of its equation's right side less the left, so a large positive one is a very unfavourable step. What isn't in square brackets is a gas. Each gas is the one written molecule, though some would condense or form dimers, as those of Al and Ga do strongly. Plane-wave PAW DFT, with no zero-point terms. Learned potentials proposed the structures, r²SCAN+rVV10 converged them, and any other method is a single point on those. RPBE has no dispersion term, so can put a state that dispersion binds, as it does a large adsorbed molecule, far too high. This sort missed our check against whether acetylacetone etches oxide powders continuously, a little or not at all, which tests only an order. Over 9 cases, the energy of an atom's whole removal from one flat face in r²SCAN+rVV10 put 7 of 20 like pairs (35%) in the measured order, where the mark was 75% and chance gives 50%. So these energies alone don't tell which oxides an acid etches. No other acid was tested. Split afterwards, 4 of 6 pairs of one valence were right, but only 3 of the other 14. The likely reason is that these energies lack the entropy of the gas that is used up, and so favour a metal that takes more ligands. With two or more ligands on the atom, one search alone can miss a far lower form. "], "members": [{"member": "1", "note": "[surface] + CH₃OH → [Ti with 1 OCH₃, 1 H]. Its own record lists a doubt.", "r²SCAN+rVV10": -1.53, "HSE06-D3(BJ)": -1.5, "rev-vdW-DF2": -1.34, "RPBE": -0.57, "ωB97M-V": -1.57}, {"member": "2", "note": "[Ti with 1 OCH₃, 1 H] + CH₃OH → [Ti with 2 OCH₃, 2 H]. With 2 OCH₃, 1 of the surface's own O has changed site. That state's energy includes this, on which the methods can differ much. By a learned potential, the surface with 2 OCH₃ on its Ti atom and 2 H on its O atoms is metastable by about 1.1 eV. Its own record lists a doubt.", "r²SCAN+rVV10": -0.19, "HSE06-D3(BJ)": -0.11, "rev-vdW-DF2": -0.04, "RPBE": 0.9, "ωB97M-V": -0.19}, {"member": "3", "note": "[Ti with 2 OCH₃, 2 H] + CH₃OH → [Ti with 3 OCH₃, 3 H]. With 2 OCH₃, 1 of the surface's own O has changed site. That state's energy includes this, on which the methods can differ much. With 3 OCH₃, the Ti atom has moved 5.2 Å from its site, and is already partly removed. By a learned potential, the surface with 2 OCH₃ on its Ti atom and 2 H on its O atoms is metastable by about 1.1 eV. Its own record lists a doubt.", "r²SCAN+rVV10": -1.73, "HSE06-D3(BJ)": -1.59, "rev-vdW-DF2": -1.61, "RPBE": -1.17, "ωB97M-V": -1.69}, {"member": "4", "note": "[Ti with 3 OCH₃, 3 H] + CH₃OH → [Ti with 4 OCH₃, 4 H]. With 3 OCH₃, the Ti atom has moved 5.2 Å from its site, and is already partly removed. With 4 OCH₃, 1 of the surface's own O has changed site. That state's energy includes this, on which the methods can differ much. With 4 OCH₃, the Ti atom has moved 5.3 Å from its site, and is already partly removed. By a learned potential, the surface with 3 OCH₃ on its Ti atom and 3 H on its O atoms is metastable by about 0.6 eV. Its own record lists a doubt.", "r²SCAN+rVV10": -0.82, "HSE06-D3(BJ)": -0.75, "rev-vdW-DF2": -0.67, "RPBE": 0.23, "ωB97M-V": -0.81}], "agreement": {"margin": 0.03, "all methods but RPBE": {"on_each_member's_sign": {"agree": 4, "disagree": 0}, "on_each_pair's_order": {"agree": 6, "disagree": 0}}, "all methods": {"on_each_member's_sign": {"agree": 2, "disagree": 2}, "on_each_pair's_order": {"agree": 6, "disagree": 0}}, "HSE06-D3(BJ) against r²SCAN+rVV10": {"on_each_member's_sign": {"agree": 4, "disagree": 0}, "on_each_pair's_order": {"agree": 6, "disagree": 0}, "mean_difference": 0.08, "mean_absolute_difference_as_percent_of_the_mean_size": 7.5, "mean_absolute_difference_in_changes_between_members_as_percent_of_their_mean_size": 6.4}, "rev-vdW-DF2 against r²SCAN+rVV10": {"on_each_member's_sign": {"agree": 4, "disagree": 0}, "on_each_pair's_order": {"agree": 6, "disagree": 0}, "mean_difference": 0.152, "mean_absolute_difference_as_percent_of_the_mean_size": 14.3, "mean_absolute_difference_in_changes_between_members_as_percent_of_their_mean_size": 3.9}, "ωB97M-V against r²SCAN+rVV10": {"on_each_member's_sign": {"agree": 4, "disagree": 0}, "on_each_pair's_order": {"agree": 6, "disagree": 0}, "mean_difference": 0.0025, "mean_absolute_difference_as_percent_of_the_mean_size": 2.1, "mean_absolute_difference_in_changes_between_members_as_percent_of_their_mean_size": 4.7}, "RPBE against r²SCAN+rVV10": {"on_each_member's_sign": {"agree": 2, "disagree": 2}, "on_each_pair's_order": {"agree": 6, "disagree": 0}, "mean_difference": 0.915, "mean_absolute_difference_as_percent_of_the_mean_size": 85.7, "mean_absolute_difference_in_changes_between_members_as_percent_of_their_mean_size": 31.5}}}]}